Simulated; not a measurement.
{"formula": "MnCu5Al6", "space_group": "Immm", "property": "plasma frequency and Fermi velocity", "method": {"name": "r²SCAN", "program": "The DFT code and BoltzTraP2 26.3.1", "known_error": "In our tests on 28 metals, its plasma frequencies missed the measured ones by 13% in the median and were mostly too high, most of all in the magnets Fe and FeSn, at 1.7 and 2.6 times the measured."}, "notes": ["BoltzTraP2 interpolated the bands from 560 irreducible k-points. The sums over the Fermi surface are at 300 K, without spin–orbit coupling. The plasma frequency is Drude's, unscreened. All electrons are taken to have one mean free path λ, which isn't calculated. Correlations that make electrons heavier are left out.", "These are the figures of the magnetic order that is given, and can change much with that order.", "The remaining notes are on the crystal's structure and ground state.", "r²SCAN can give a metal moments that are too large, or that the real one lacks, and can choose the wrong order."], "structure": {"cell": {"a": 4.102, "b": 6.064, "c": 12.473}, "sites": [["Mn", "2a", 0, 0, 0], ["Cu", "2d", 0.5, 0, 0.5], ["Cu", "4i", 0, 0, 0.3301], ["Cu", "4j", 0.5, 0, 0.1662], ["Al", "4h", 0, 0.2461, 0.5], ["Al", "8l", 0, 0.2503, 0.1656]], "relaxed_in": "r²SCAN", "starting_structure": "a calculated one from the Alexandria database"}, "values": {"plasma_frequency_eV": 5.41, "rms_fermi_velocity_1e5_m_per_s": 8.2, "resistivity_times_mean_free_path_1e-16_ohm_m2": 14.9, "lowest_plasma_frequency_eV": 4.91, "highest_plasma_frequency_eV": 5.79, "resistivity_times_mean_free_path_along_best_axis_1e-16_ohm_m2": 13.0, "resistivity_times_mean_free_path_along_worst_axis_1e-16_ohm_m2": 17.3, "spin_polarisation_of_current_percent": 27}, "ground_state": {"method": "r²SCAN", "program": "dft", "energy_above_hull_meV_per_atom": 33, "magnetic_order": "ferromagnetic"}, "notes_on_the_results": {"notes": ["The plasma frequency is 5.79 eV along a, 5.48 along c and 4.91 along b, with a root mean square of 5.41.", "The resistivity times λ is 13.0 × 10⁻¹⁶ Ω m² along a, 14.9 along c and 17.3 along b, with a harmonic mean of 14.9.", "The mean plasma frequency is 4.30 eV for the majority spin and 3.27 eV for the minority spin, which add in squares. In these sums the two spins have 0.09 and 0.13 states per eV and atom, with root-mean-square velocities of 10.3 and 6.43 × 10⁵ m/s. With one relaxation time, the current's spin polarisation is 27%, in favour of the majority spin."]}, "run_times": {"this_property": ["r²SCAN single point with band energies, 6 runs (12 atoms, 560 k-points, spin-polarised): from 17 s (bands at 93 k-points) to 36 s (bands at 320 k-points) on 16 vCPUs (AMD EPYC), summing to 2.6 min.", "BoltzTraP2, band interpolation and Boltzmann transport, 3 runs (12 atoms): from 16 s (11 bands, 93 irreducible k-points) to 24 s (12 bands, 560 irreducible k-points) on 4 vCPUs (Intel Xeon), summing to 61 s.", "Together these used 45 vCPU-minutes."]}}